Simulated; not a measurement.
{"formula": "MgMoN2", "space_group": "P6_3/mmc", "property": "surface energy and band edges", "of": {"face": "(1 0 -1 1)", "termination": "half a plane of Mg, with Mo at 0.20 Å beneath it as cut"}, "method": {"name": "r²SCAN on a slab", "program": "dft", "known_error": "In our r²SCAN tests on ten faces, ionisation energies were 0.8 eV too low on average and up to 1.7 (MgO and ZnO), and seven faces' affinities 0.4 eV off on average and up to 1.2; the surface energy is untested."}, "notes": ["The band edges given are the crystal's own.", "The surface stress is rough: in our test on one face of a metal, it went from 0.8 to 1.9 N/m with the mesh and the thickness.", "The cut leaves half of one plane on each side, and a face that ends in a whole plane can have very different values.", "The cut breaks 15.9 Mg–N (2.15 Å), 12.7 Mo–Mo (2.91 Å) and 12.7 Mo–N (2.12 Å) bonds per nm², for the two new faces together.", "The slab is bare and stoichiometric. A learned potential (PET-OMat) chose its cut and starting positions, from which r²SCAN relaxed it, with its middle held. A reconstruction may have been missed."], "caution": "Some of these results are doubtful; see the notes after them.", "values": {"surface_energy_J_per_m2": 2.97, "ionisation_energy_eV": 3.44, "electron_affinity_eV": 2.59, "work_function_eV": 3.87, "gap_at_face_eV": 0.0, "tensile_surface_stress_averaged_over_directions_N_per_m": 2.3, "outer_atoms_move_out_from_slab_middle_A": {"Mg": -0.09}}, "structure": {"cell": {"a": 2.909, "c": 10.527}, "sites": [["Mg", "2a", 0, 0, 0], ["Mo", "2c", "1/3", "2/3", 0.25], ["N", "4f", "1/3", "2/3", 0.6275]], "relaxed_in": "r²SCAN", "starting_structure": "a measured one from the Crystallography Open Database", "slab": {"atoms": 128, "thickness_A": 19.6, "surface_cell": {"a": 2.91, "b": 21.65, "gamma": 90.0}}}, "ground_state": {"method": "r²SCAN", "program": "dft", "energy_above_hull_meV_per_atom": 0, "magnetic_order": "none"}, "notes_on_the_results": {"notes": ["The face has states of its own at the Fermi level. Moments or a larger reconstruction could open a gap and lower the energy.", "In the slab's middle the Fermi level lies 0.4 eV under the crystal's gap. In a thick crystal, charge would pass between the face and the inside and bend the bands, so the ionisation energy and the affinity may be too low by about as much.", "A calculation of the band edges in HSE06 failed.", "Another cut of this face gives 2.97 J/m², as the mean of its two sides.", "The remaining notes are on the crystal's structure and ground state.", "At its size, the gap in r²SCAN is typically 20 to 40% too narrow, by our tests, and can be under half the real one."]}, "run_times": {"this_property": ["The learned potential PET-OMat, screening and relaxations of candidate slabs, 3 runs (at most 128 atoms): from 41 s (1 face) to 4.4 min (14 faces) on 16 vCPUs, summing to 6.0 min.", "r²SCAN relaxation in a fixed cell, 11 runs (cell with vacuum): from 26 s (32 atoms, 40 k-points, 3 steps) to 57 min (128 atoms, 26 k-points, 5 steps) on 16 vCPUs, summing to 2.1 h.", "r²SCAN single point, 12 runs: from 8 s (16 atoms, 1,463 k-points) to 21 min (128 atoms, 57 k-points, cell with vacuum) on 16 vCPUs, summing to 50 min.", "r²SCAN single point, 8 runs: from 17 s (16 atoms, 28 k-points, cell with vacuum) to 3.0 min (8 atoms, 2,565 k-points) on 4 vCPUs (Intel Xeon), summing to 7.7 min.", "r²SCAN single point with band energies (56 atoms, 30 k-points, bands at 27 k-points, cell with vacuum): 49 s on 16 vCPUs (AMD EPYC).", "r²SCAN single point with band energies, 2 runs (8 atoms, bands at 1 k-point): 3 s (300 k-points) and 9 s (243 k-points) on 4 vCPUs (Intel Xeon).", "HSE06 single point with band energies (8 atoms, 243 k-points, bands at 1 k-point): 13 s on 16 vCPUs (AMD EPYC).", "HSE06 single point, 4 runs: from 12 s (8 atoms, 243 k-points) to 21 min (40 atoms, 14 k-points, cell with vacuum) on 16 vCPUs, summing to 35 min.", "HSE06 single point, unfinished (80 atoms, 7 k-points, cell with vacuum): 5.0 h on 16 vCPUs (Intel Xeon).", "Together these used 138 vCPU-hours.", "These runs were for 4 cuts of its faces together."]}}